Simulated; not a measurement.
{"formula": "Ba6RhN2Br3", "space_group": "C2/m", "property": "effective masses", "method": {"name": "r²SCAN+rVV10 without spin–orbit coupling or phonons, as the bare bands' conductivity masses, averaged over each edge's carriers at 300 K", "program": "The DFT code and BoltzTraP2 26.3.1", "known_error": "We have no test on the edges of a gap that may lie between d levels, whose masses depend strongly on the functional."}, "notes": ["A carrier's mass is the harmonic mean over directions.", "The distance to the next band is the least at one k-point, among the states within 0.1 eV of the edge.", "Coordinates of k are in the reciprocal axes of the conventional cell.", "The remaining notes are on the crystal's structure and ground state.", "In our tests on compounds of Rh, Ir, Pd, Pt or Au with oxygen or a halogen, the gap in r²SCAN+rVV10 was typically 30 to 50% narrower than HSE06's, which may itself be too wide."], "values": {"electron_mass_mₑ": 1.8, "electron_masses_by_direction_mₑ": {"at 5° from [101]": 0.85, "at 12° from [10−1]": 2.7, "along b": 7.3}, "electron_density_of_states_mass_mₑ": 3.7, "effective_density_of_conduction_states_at_300_K_per_cm3": 1.8e+20, "conduction_bottom_at": "zone-boundary point k = (0, 0, 0.5)", "distance_to_the_next_conduction_band_eV": 0.24, "hole_mass_mₑ": 2.5, "hole_masses_by_direction_mₑ": {"at 7° from [10−1]": 1.4, "along [101]": 3.4, "along b": 6.3}, "hole_density_of_states_mass_mₑ": 4.2, "effective_density_of_valence_states_at_300_K_per_cm3": 2.2e+20, "valence_top_at": "near k = (0.54, 0, 0.1)", "distance_to_the_next_valence_band_eV": 0.01}, "structure": {"cell": {"a": 7.32, "b": 12.689, "c": 8.223, "beta": 107.34}, "sites": [["Ba", "4i", 0.2916, 0, 0.8109], ["Ba", "8j", 0.241, 0.1777, 0.1902], ["Rh", "2a", 0, 0, 0], ["N", "4g", 0, 0.3327, 0], ["Br", "2d", 0, 0.5, 0.5], ["Br", "4h", 0, 0.1621, 0.5]], "relaxed_in": "r²SCAN+rVV10", "starting_structure": "a calculated one from the Alexandria database"}, "ground_state": {"method": "r²SCAN+rVV10", "program": "dft", "energy_above_hull_meV_per_atom": 0, "magnetic_order": "none"}, "run_times": {"this_property": ["r²SCAN+rVV10 single point with band energies, 5 runs (12 atoms, 30 k-points): from 10 s (bands at 55 k-points) to 27 s (bands at 320 k-points) on 16 vCPUs (AMD EPYC), summing to 86 s.", "r²SCAN+rVV10 single point with band energies (12 atoms, 30 k-points, bands at 1 k-point): 7 s on 4 vCPUs (AMD EPYC).", "BoltzTraP2, band interpolation and Boltzmann transport (12 atoms, 8 bands, 566 irreducible k-points): 6 s on 4 vCPUs (AMD EPYC).", "Together these used 24 vCPU-minutes."]}}